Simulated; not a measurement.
{"formula": "Zr3Ir6Si5", "space_group": "Pmmn", "property": "Bader charges", "method": {"name": "r²SCAN, with Bader's analysis of the density", "program": "our DFT code", "known_error": "In our tests on over 100 crystals, our DFT code's and VASP's mean charges of an element differed by 0.01 e in the median, and by about 0.3 e at most, in perchlorates, where our DFT code's match a calculation with all the electrons."}, "notes": ["Sites are numbered by element in the order of the structure's list, and are given only where an element's atoms differ by 0.05 e or more.", "A Bader charge is not an oxidation state: in a salt it's usually smaller, and in an alloy it also counts how the atoms share the space.", "Our own script averages the atoms' charges, and gives any maximum of the density on a bond between two like atoms of a non-metal or metalloid to those atoms.", "Electrons between the atoms, as in an electride, count as an atom's unless the density has a maximum there.", "The values leave out spin–orbit coupling."], "values": {"mean_charges_e": {"Zr": 1.8, "Ir": -1.71, "Si": 0.97}, "charges_of_unlike_sites_e": {"Zr1": 1.77, "Zr2": 1.82, "Ir1": -1.78, "Ir2": -1.61, "Ir3": -1.61, "Ir4": -1.81, "Si1": 0.51, "Si2": 0.9, "Si3": 1.26}, "mean_basin_volumes_Å3": {"Zr": 13.4, "Ir": 21.0, "Si": 10.7}}, "structure": {"origin_choice": 2, "cell": {"a": 3.957, "b": 12.053, "c": 9.217}, "sites": [["Zr", "2a", 0.25, 0.25, 0.242], ["Zr", "4e", 0.25, 0.5868, 0.2536], ["Ir", "2b", 0.25, 0.75, 0.0318], ["Ir", "2b", 0.25, 0.75, 0.5156], ["Ir", "4e", 0.25, 0.0833, 0.4941], ["Ir", "4e", 0.25, 0.5501, 0.9035], ["Si", "2a", 0.25, 0.25, 0.6368], ["Si", "4e", 0.25, 0.1352, 0.9756], ["Si", "4e", 0.25, 0.5801, 0.654]], "relaxed_in": "r²SCAN", "starting_structure": "a calculated one from the Alexandria database"}, "ground_state": {"method": "r²SCAN", "program": "our DFT code", "energy_above_hull_meV_per_atom": 42, "magnetic_order": "none"}, "run_times": {"this_property": ["Our DFT code, r²SCAN single point with Bader charges (28 atoms, 192 k-points): 86 s on 16 vCPUs (Intel Xeon)."]}}